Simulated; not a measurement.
{"formula": "SrCu2O2", "space_group": "I4_1/amd", "property": "the gap in a hybrid made for molecules, with unscreened exchange at long range", "method": {"name": "a long-range corrected hybrid, starting from the crystal as relaxed in r²SCAN", "program": "dft", "settings": {"hybrid": "LC-wPBE"}, "run_in": "LC-ωPBE", "as_run": ["The DFT code calculated the crystal as relaxed in r²SCAN, with no atom moved, in LC-ωPBE, which has no exact exchange at short range and 100% at long range, on PBE."], "in_general": "CAM-B3LYP (Yanai et al., 2004) and LC-ωPBE (Vydrov and Scuseria, 2006) lack a crystal's screening. Spin–orbit coupling and zero-point motion are left out. Allowing for those, in our tests CAM-B3LYP's gaps were 1 to 3 eV too wide in semiconductors and main-group oxides, and LC-ωPBE's 4 to 5, reaching 5 and 7 with partly filled d shells. CAM-B3LYP was within about 1 eV in alkali halides and alkaline-earth fluorides. The DFT code gives the levels and the moments. Our own scripts find the band edges, taking levels between the k-mesh's points from a like hybrid of shorter range."}, "notes": ["The DFT code calculated the crystal as relaxed in r²SCAN, with no atom moved, in LC-ωPBE, which has no exact exchange at short range and 100% at long range, on PBE."], "values": {"band_gap_by_LC-ωPBE_in_eV": 7.73}, "structure": {"origin_choice": 2, "cell": {"a": 5.459, "c": 9.795}, "sites": [["Sr", "4a", 0, 0.75, 0.125], ["Cu", "8d", 0, 0, 0.5], ["O", "8e", 0, 0.25, 0.1251]], "relaxed_in": "r²SCAN", "starting_structure": "a calculated one from the Materials Project"}, "notes_on_the_results": {"notes": ["Band gap (LC-ωPBE): 7.73 eV, direct, at Γ. r²SCAN's own gap is 2.12 eV, and direct."]}, "run_times": {"this_calculation": ["LC-ωPBE single point (10 atoms, 75 k-points): 16 s on 16 vCPUs (AMD EPYC).", "The DFT code, double-range-separated hybrid single point with band energies (10 atoms, 75 k-points, bands at 4 k-points): 29 s on 16 vCPUs (AMD EPYC).", "Together these used 12 vCPU-minutes."]}}